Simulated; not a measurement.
{"formula": "Ba4BiAsO", "space_group": "I4mm", "property": "effective masses", "method": {"name": "r²SCAN+rVV10 without spin–orbit coupling or phonons, as the bare bands' conductivity masses, averaged over each edge's carriers at 300 K", "program": "The DFT code and BoltzTraP2 26.3.1", "known_error": "Without spin–orbit coupling, masses in compounds of Tl, Pb, Bi, Po or At can be far off, and in our tests on two lead chalcogenides were about four times the measured ones or more."}, "notes": ["A carrier's mass is the harmonic mean over directions.", "The distance to the next band is the least at one k-point, among the states within 0.1 eV of the edge.", "Spin–orbit coupling on its heavy atoms can change the masses markedly.", "Coordinates of k are in the reciprocal axes of the conventional cell.", "The remaining notes are on the crystal's structure and ground state.", "The ground state's two gaps alone don't show whether spin–orbit coupling has inverted the bands.", "Without spin–orbit coupling, the gap in r²SCAN+rVV10 of a compound of Pb, Bi or Po can be far wider than the real one, as it is in PbTe and Bi₂Te₃.", "With spin–orbit coupling a gap in r²SCAN+rVV10 is usually too narrow, unless the bands are inverted, so it needn't be nearer the real one than the gap without."], "structure": {"cell": {"a": 5.169, "c": 18.385}, "sites": [["Ba", "2a", 0, 0, 0], ["Ba", "2a", 0, 0, 0.3566], ["Ba", "4b", 0, 0.5, 0.1608], ["Bi", "2a", 0, 0, 0.8048], ["As", "2a", 0, 0, 0.5341], ["O", "2a", 0, 0, 0.1395]], "relaxed_in": "r²SCAN+rVV10", "starting_structure": "a calculated one, made by putting other elements into a structure from the Materials Project or the Crystallography Open Database and relaxing it with the learned potential PET-OMat"}, "values": {"electron_mass_mₑ": 0.28, "electron_masses_by_direction_mₑ": {"in the ab plane": 0.2, "along c": 1.0}, "electron_density_of_states_mass_mₑ": 0.32, "effective_density_of_conduction_states_at_300_K_per_cm3": 4.6e+18, "conduction_bottom_at": "zone-boundary point k = (0, 0, 1)", "distance_to_the_next_conduction_band_eV": 0.34, "hole_mass_mₑ": 0.36, "hole_masses_by_direction_mₑ": {"in the ab plane": 0.26, "along c": 1.5}, "hole_density_of_states_mass_mₑ": 0.84, "effective_density_of_valence_states_at_300_K_per_cm3": 1.9e+19, "valence_top_at": "zone-boundary point k = (0, 0, 1)", "distance_to_the_next_valence_band_eV": 0.0}, "ground_state": {"method": "r²SCAN+rVV10", "program": "dft", "energy_above_hull_meV_per_atom": 0, "magnetic_order": "none"}, "notes_on_the_results": {"notes": ["Two bands meet at the valence top."]}, "run_times": {"this_property": ["r²SCAN+rVV10 single point with band energies, 3 runs (7 atoms, 100 k-points): from 11 s (bands at 1 k-point) to 24 s (bands at 72 k-points) on 4 vCPUs (AMD EPYC), summing to 52 s.", "r²SCAN+rVV10 single point with band energies, 4 runs (7 atoms, 100 k-points): from 12 s (bands at 115 k-points) to 19 s (bands at 320 k-points) on 16 vCPUs (AMD EPYC), summing to 63 s.", "BoltzTraP2, band interpolation and Boltzmann transport (7 atoms, 5 bands, 385 irreducible k-points): 9 s on 4 vCPUs (Intel Xeon).", "Together these used 21 vCPU-minutes."]}}